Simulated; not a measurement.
{"molecule": "BEt2Cl", "what": "The cross section and rate for the ionisation of chlorodiethylborane by electrons, with its polarisability, in the gas", "formula": "C4H10BCl", "ligands": {"Et": "ethyl"}, "about": "Each species is calculated as one molecule in vacuum, in its lowest form found. Molecules are chosen to fill series, and some have never been made.", "series": ["The ions of MEt2Cl, in the gas", "The ions of BClX2, in the gas", "The ions of BEt2X, in the gas", "The ions of BEtₙCl, in the gas", "The ions of BEt₃₋ₙClₙ, in the gas"], "method": {"structure": "The lowest form found of the neutral, a singlet, from starts that the learned potential OrbMol-v2 proposed. It was relaxed in ωB97X-D3(BJ), in PySCF.", "cross_section": "The binary-encounter-Bethe (BEB) model of Kim and Rudd (Phys. Rev. A 50, 3954), a formula with no fitted constant, on the binding and kinetic energies of Hartree–Fock orbitals from PySCF 2.15.1. Those are in def2-TZVP. The level with the largest share (96%) of the orbital that ωB97X-D3(BJ)'s ion lacks is moved to ωB97M-V's vertical ionisation energy, as is any that lies above that, and the others keep Hartree–Fock's energies, which are often too deep. The rates depend strongly on those levels, so they're rougher than the peak. It's the total over all the ions that a collision gives, but leaves out excitation followed by autoionisation. Orbitals of like energies are listed together. Atoms beyond Ne have that basis uncontracted, and SBKJC core potentials, after Huo and Kim (Chem. Phys. Lett. 319, 576). Ionisation from those cores is left out.", "on_G₀W₀'s_levels": "The same sum, on ωB97X-D3(BJ)'s orbitals in that basis, with their binding energies from PySCF's G₀W₀ (density-fitted, by analytic continuation), and with no level moved. Each estimates a band of the photoelectron spectrum, without spin–orbit coupling, though beyond about 20 eV a real band often breaks up into satellites. Levels that DFT puts deeper than 40 eV only keep DFT's energies, and are marked so. A level's make-up is Löwdin's, in the free atoms' orbitals.", "dipole_and_polarisability": "ωB97M-V without its VV10 term, in PySCF, with all electrons in x2c-TZVPPall and diffuse functions. The polarisability is the electronic part alone, from the dipole in small static fields."}, "checks_against_measurements": ["On 13 measured peak cross sections of main-group molecules (etchants, CO2 and halides of Si, Ga, Ge and Sn), BEB on Hartree–Fock's levels is off by a mean of 1.54 Å² (20.6%), and it misses the limits that were set beforehand (20% in values, 50% in their differences, and 85% of those with the right sign). Its mean signed error is -9.8%, and its largest is 3.71 Å². Its differences between related molecules are 38% off, and 10 of the 11 that are clearly not zero have the right sign. On those 13, BEB on G₀W₀'s levels is off by 22.7%, and misses the limits too. On 7 more (alcohols, oxides of nitrogen and C2H2), which are too few to judge, the two are off by 12.5% and 20.6%, or 16.1% and 19.5% with a rough value for SiMe4.", "The rates, and the cross sections away from the peak, aren't checked.", "On 240 measured photoelectron bands up to 20 eV, of 50 small closed-shell molecules with no metal (matched in order), G₀W₀ is off by a mean of 0.24 eV (1.6%) and at most 1.0 eV, which passes the limit of 3% that was set beforehand. On 58 measured first bands of closed shells, many with heavy atoms, G₀W₀ is off by a mean of 0.15 eV (1.3%) and at most 0.5 eV, which passes the limit of 3% that was set beforehand. Radicals' aren't checked.", "On 16 measured polarisabilities (of hydrides, halides, three metallocenes and OsO4), ωB97M-V is off by a mean of 0.31 Å³ (3.6%), which passes the limit of 6% that was set beforehand, as do its trends. It had no case like this one, so this counts as unchecked."], "vertical_ionisation_energy_eV": {"ωB97M-V": 10.31, "PBE0-D3(BJ)": 9.99, "r²SCAN-D4": 9.72, "B2GP-PLYP-D3(BJ)": 10.27, "CCSD(T)": 10.47}, "Hartree–Fock_orbitals_[binding_eV,kinetic_eV,electrons]": [[11.3, 30.9, 2, "moved to the ionisation energy"], [12.5, 24.1, 2], [12.6, 31.1, 2], [12.9, 29.1, 2], [13.3, 27.5, 2], [13.6, 26.0, 2], [14.1, 30.9, 4], [15.6, 26.3, 2], [16.2, 24.8, 4], [16.7, 22.6, 2], [17.5, 28.2, 2], [23.2, 33.7, 4], [27.8, 33.6, 4], [30.0, 17.0, 2], [207.9, 296.7, 2], [305.2, 435.9, 8]], "BEB_cross_section_Å²": {"12 eV": 0.215, "15 eV": 1.48, "20 eV": 5.07, "30 eV": 10.4, "50 eV": 14.9, "70 eV": 15.8, "100 eV": 15.3, "200 eV": 12.0, "500 eV": 6.99, "1000 eV": 4.22}, "its_peak": {"eV": 74, "Å²": 15.8}, "BEB_rate_coefficient_for_Maxwellian_electrons_m³_per_s": {"kT = 2 eV": {"value": 2.2e-16, "with_the_methods'_highest_and_lowest_ionisation_energies": [2.1e-16, 2.6e-16]}, "kT = 3 eV": {"value": 2.2e-15, "with_the_methods'_highest_and_lowest_ionisation_energies": [2.2e-15, 2.5e-15]}, "kT = 5 eV": {"value": 1.7e-14, "with_the_methods'_highest_and_lowest_ionisation_energies": [1.7e-14, 1.8e-14]}, "kT = 10 eV": {"value": 1e-13, "with_the_methods'_highest_and_lowest_ionisation_energies": [1e-13, 1e-13]}}, "on_G₀W₀'s_levels": {"G₀W₀_levels_[binding_eV,kinetic_eV,electrons,make-up]": [[10.6, 31.6, 2, "46% Cl 3p, 36% C 2p"], [11.9, 25.5, 2, "68% Cl 3p"], [11.9, 31.0, 2, "40% C 2p, 31% Cl 3p"], [12.2, 29.8, 2, "37% C 2p, 35% Cl 3p"], [12.7, 28.1, 2, "51% C 2p, 47% H 1s"], [13.0, 26.0, 2, "40% C 2p, 34% H 1s"], [13.3, 31.6, 4, "68% C 2p, 23% H 1s"], [14.6, 26.6, 2, "46% C 2p, 26% Cl 3p"], [15.2, 25.4, 4, "64% C 2p, 26% H 1s"], [15.7, 22.8, 2, "61% C 2p, 28% H 1s"], [16.2, 28.6, 2, "40% C 2p, 25% Cl 3p"], [20.7, 34.5, 4, "38% C 2s, 32% H 1s"], [24.2, 34.5, 4, "55% C 2s, 24% H 1s"], [25.4, 17.0, 2, "68% Cl 3s"], [187.4, 296.2, 2, "99% B 1s", "DFT's"], [279.3, 435.5, 8, "99% C 1s", "DFT's"]], "BEB_cross_section_Å²": {"12 eV": 0.174, "15 eV": 1.93, "20 eV": 6.07, "30 eV": 12.0, "50 eV": 16.6, "70 eV": 17.5, "100 eV": 16.8, "200 eV": 13.1, "500 eV": 7.55, "1000 eV": 4.55}, "its_peak": {"eV": 71, "Å²": 17.5}, "BEB_rate_coefficient_for_Maxwellian_electrons_m³_per_s": {"kT = 2 eV": 2.7e-16, "kT = 3 eV": 2.7e-15, "kT = 5 eV": 2.1e-14, "kT = 10 eV": 1.2e-13}, "agreement": "Its first level, at 10.64 eV, is 3% above ωB97M-V's vertical ionisation energy. Its peak is 11% above that on Hartree–Fock's levels, and its rate at kT = 3 eV is 22% above theirs."}, "in_ωB97M-V": {"dipole_moment_D": 1.58, "mean_polarisability_Å³": 11.7}, "atoms_in_ωB97X-D3(BJ)_Å": "B 0.000 0.000 0.000; C -2.095 -1.610 -0.047; C -1.259 -0.589 0.731; H -2.497 -1.179 -0.978; H -2.951 -1.968 0.546; H -1.497 -2.492 -0.328; H -0.906 -1.022 1.685; H -1.886 0.266 1.049; C 1.700 0.233 -2.036; C 0.449 -0.414 -1.442; H 1.592 1.328 -2.095; H 2.586 0.032 -1.414; H 1.908 -0.141 -3.051; H 0.547 -1.518 -1.429; H -0.428 -0.249 -2.098; Cl 0.949 1.203 0.897", "run_times": ["ωB97X-D3(BJ) relaxations of a neutral species, with its vibrations, and its single points in four functionals and with spin–orbit coupling, and its ions at that structure, its Hartree–Fock orbitals and its dipole in small fields, in PySCF (16 atoms): 487 s on 8 vCPUs (AMD EPYC).", "ωB97X-D3(BJ) single points of a neutral and its cation, with the neutral's Hartree–Fock orbitals and G0W0 levels, in PySCF (16 atoms): 100 s on 4 vCPUs (AMD EPYC)."]}